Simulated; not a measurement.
{"property": "binding of a point defect to a dislocation", "host": "CdTe", "host_structure": "zinc-blende", "dislocation": "Frank partial of interstitial type", "burgers_vector": "1/3⟨111⟩, 3.79 Å long", "line": "⟨110⟩", "fault_plane": "{111}", "core": "Cd core", "form": "a bonding that the learned potential proposed", "defect": "interstitial Na", "series": ["Interstitials at the Frank partial of interstitial type (Cd core) in CdTe, by defect", "Interstitial Na at the dislocations of CdTe, by dislocation"], "definition": "The defect's energy in the perfect crystal less that at its best place found at the core, each over the same cell without it, so that a positive value means attraction. The defect is defined by the atoms added and removed, and may take any shape. The main value has the Fermi level 65% of the way up each method's own gap, which is about as near to the middle as the clean cores stay neutral in HSE06, and on each side the charge that HSE06 makes stable there, among those found. The cores' own bands keep their filling.", "cell": "A periodic cell of 624 atoms, 18.5 Å long along the line, has two straight dislocations of opposite sign, joined by a ribbon of extrinsic stacking fault. Each lies 24 Å from the nearest other, and the cell was strained to cancel its mean stress, except along the line. The two cores are chemically unlike, and can carry opposite charges, which shifts each one's electrostatic potential. One dislocation takes the defect.", "method": "Plane-wave PAW DFT in our DFT code, at 0 K, with no vibrations or spin–orbit coupling. Every run has a cutoff of 330 eV (the middle of its fade, and below the program's default for many elements), with our DFT code's larger frozen core for Cd and Te, and Gaussian smearing of 0.01 eV. r²SCAN relaxed the structures, at its own lattice. The values in HSE06 and a dielectric-dependent r²SCAN hybrid (13.3% exact exchange, which is 1/ε∞ in r²SCAN) are single points on those. Each supercell's energy follows our DFT code's search for lower electronic states, magnetic ones included. The reference is a perfect supercell of 576 atoms with the same length along the line. Forces are under 0.02 eV/Å, at the k-point (¼, ¼, ¼). Charged cells have Kumagai and Oba's correction, with r²SCAN's static permittivity (a mean of 10.7), and the two cells are aligned by the potential at the atoms farthest from the cores. A charge counts only where our own test finds its carriers bound to the defect, and not spread through the cell or along a core. A carrier that only a hybrid's own relaxation would trap is missed.", "search": "At the core the learned potential PET-MAD made 96 relaxations, from unlike hollows and other places and from random leaps. At each charge of the main search another learned potential relaxed 76 starts. In 256 more in all, the interstitial had changed places with a near atom. DFT relaxed 52 structures: the lowest of those, and at other charges its own lowest and some with a bond opened. The perfect crystal was searched likewise, with 8 in DFT.", "known_errors": "This kind of calculation missed its small check against measurements. In Si, r²SCAN binds neutral O 44% and neutral B 90% more strongly than measured, and neutral Au 53% more weakly, though measurements average over sites. A weaker check of sites, mostly against images of nitride alloys, passed with 9 of 10: in eight cases in GaN, AlN and diamond (four from one experiment) r²SCAN puts the solute on the observed side of the core, as its size alone would, and in GaN it picks the dislocation that gathers more Al, but not the one that gathers more Mg. Binding energies in other hosts, and the charge levels, are unchecked. In 15 repeats, a cell with 1.8 times the atoms changed r²SCAN's binding by 0.025 eV (3%) on average, and by up to 0.08 eV (20%) for a charged dopant in GaAs. In 5, a longer line changed it by 0.016 eV (1%) on average. In 29 random cases, two searches from different seeds, one twice as wide and neither with exchanges of atoms, gave main values within 0.05 eV in 25. For a vacancy and an interstitial in SiC they differed by 0.6 and 0.7 eV (19 and 66%). In 6 cases the energy at some charge differed by over 0.1 eV, so the other charges and the levels are less sure. On 67 bindings in 14 semiconductors, r²SCAN in VASP differed by 0.024 eV (2%) on average, and at most by 0.18 eV (43%), for Cu in InP. That leaves out five in which VASP ended in another spin state, and those in which it gave no value. In 58 tests of r²SCAN, PBEsol and RPBE on small cells, these settings gave forces within 0.5% of those at 600 eV with the default cores.", "doubts": ["A charged defect's binding here includes the electrostatic potential of a charged line, which depends on the distance to the other core, and in a real crystal on its screening.", "Some of these results are doubtful; see the notes after them."], "charge": {"at_the_core": 1, "in_the_perfect_crystal": 1}, "binding_energy_eV": {"r²SCAN": 0.53, "HSE06": 0.52, "dielectric-dependent r²SCAN hybrid": 0.51}, "agreement": "All find attraction. They span 0.02 eV, or 4% of their mean size.", "by_charge": {"+3": {"r²SCAN at the core": "4 Te + 2 Cd at 3.00–3.73 Å, 0.0 μB, but not stable while the clean core is neutral, so the core itself may hold these carriers", "r²SCAN in the perfect crystal": "leaves holes in a band"}, "+2": {"r²SCAN at the core": "4 Te + 1 Cd at 3.01–3.34 Å, 1.0 μB, but not stable while the clean core is neutral, so the core itself may hold these carriers", "r²SCAN in the perfect crystal": "leaves holes in a band"}, "+1": {"r²SCAN at the core": "4 Te + 1 Cd at 3.02–3.33 Å, 0.0 μB", "r²SCAN in the perfect crystal": "4 Cd + 6 Te at 3.07–3.25 Å, 0.0 μB", "binding_eV": {"r²SCAN": 0.53, "HSE06": 0.52}}, "0": {"r²SCAN at the core": "4 Te + 1 Cd at 3.04–3.30 Å, 1.0 μB, but not stable while the clean core is neutral, so the core itself may hold these carriers", "r²SCAN in the perfect crystal": "leaves electrons in a band"}, "−1": {"r²SCAN at the core": "4 Te + 1 Cd at 3.10–3.46 Å, 0.0 μB, but not stable while the clean core is neutral, so the core itself may hold these carriers", "r²SCAN in the perfect crystal": "leaves electrons in a band"}, "−3": {"r²SCAN at the core": "changes the other dislocation's bonds, probably by passing carriers to it", "r²SCAN in the perfect crystal": "not calculated"}}, "charge_levels": {"about": "Transitions between the charges that count, in eV above the perfect crystal's valence edge, so with no shallow, hydrogen-like ones. HSE06 has only the charges that r²SCAN makes stable, or nearly so, in or near its gap, at the core or in the crystal. The core's are given only within the window in which the clean core stays neutral, as judged by the clean array's bands and by opening or forming a bond to trap two carriers, with like trials of one.", "r²SCAN": {"crystal's_gap": 1.17, "in_the_perfect_crystal": "none found", "window": [0.67, 1.15], "at_the_core": "none found", "binding_eV_with_the_Fermi_level_at_the_window's_ends": [0.53, 0.53]}, "HSE06": {"crystal's_gap": 1.52, "in_the_perfect_crystal": "none found", "window": [0.93, 1.49], "at_the_core": "none found", "binding_eV_with_the_Fermi_level_at_the_window's_ends": [0.52, 0.52]}}, "by_place": {"about": "r²SCAN's binding at each unlike place that it relaxed, with the charge +1 there and in the perfect crystal.", "columns": ["x from the core's middle (Å)", "y", "the clean site's volume (% over the crystal's)", "nearest atoms", "binding (eV)"], "rows": [[-3.1, -0.3, 2.1, "4 Te + 1 Cd at 3.02–3.33 Å", 0.53], [-2.0, 4.9, 0.4, "5 Te + 1 Cd at 2.89–3.55 Å", 0.39], [2.1, 2.2, -5.1, "5 Te + 6 Cd at 3.09–3.84 Å", 0.39], [0.8, -3.8, 1.3, "5 Te + 5 Cd at 3.02–3.66 Å", 0.29], [0.7, 0.1, -2.2, "4 Te + 2 Cd at 3.06–3.79 Å", 0.15], [0.8, 0.0, -2.2, "4 Te + 1 Cd at 3.16–3.68 Å", 0.1], [-0.2, -2.8, 1.3, "4 Te + 3 Cd at 2.93–3.61 Å", 0.08], [1.6, 1.7, -5.1, "5 Te + 3 Cd at 3.17–3.93 Å", -0.36]]}, "structures_in_r²SCAN": {"about": "Of the main states. Atoms are given in Å from the guest, with z along the line, and at the core y normal to {111}. The crystal's nearest neighbours are 2.84 Å apart. An interstitial's clean site is the six nearest atoms of the clean cell. A Löwdin charge depends on its basis, and suits only a comparison of the two places.", "clean_core": {"period_ang": 4.64, "in_9.27_ang_of_line": {"rings_of_3_4_5_or_7_atoms": {"5": 2, "7": 4}, "atoms_without_their_four_usual_neighbours": {"Cd bonded to 1 Cd and 2 Te": 4}}, "shortest_and_longest_bonds_ang": {"Cd–Te": [2.79, 2.97], "Cd–Cd": [2.66, 2.66]}, "least_and_greatest_bond_angle_deg": [76, 154]}, "at_the_core": {"ang_from_the_core's_middle": 3.1, "side": "away from the extra half-plane (stretched)", "clean_site's_Voronoi_volume_percent_over_the_crystal's": 2.1, "electron's_potential_energy_at_the_clean_site_over_the_far_atoms'_eV": -0.12, "nearest_atoms": "4 Te + 1 Cd at 3.02–3.33 Å", "host_atoms_that_moved_over_0.3_bonds": 3, "Lowdin_charge_e": 0.6, "moment_added_to_the_cell_muB": 0.0, "charge_correction_eV": 0.05, "atoms": ["Na 0.00 0.00 0.00", "Te -2.82 -1.07 0.15", "Te -0.09 3.09 0.09", "Te 1.63 -1.42 -2.37", "Te 1.41 -1.52 2.54", "Cd 3.23 -0.79 0.23", "Cd 3.63 1.88 -0.10", "Cd -0.19 -0.25 -4.38", "Cd -1.55 3.88 -2.22", "Cd -4.25 -0.10 -2.08", "Cd -0.09 -0.10 4.80", "Cd -4.17 -0.09 2.41", "Cd -1.53 3.89 2.42", "Cd -2.84 -3.90 0.14", "Cd 1.32 -4.30 -2.24"]}, "in_the_perfect_crystal": {"nearest_atoms": "4 Cd + 6 Te at 3.07–3.25 Å", "host_atoms_that_moved_over_0.3_bonds": 0, "Lowdin_charge_e": 0.57, "moment_added_to_the_cell_muB": 0.0, "charge_correction_eV": 0.06, "atoms": ["Na 0.00 0.00 0.00", "Cd 1.45 -1.03 2.51", "Cd -2.90 -1.03 0.00", "Cd 1.45 -1.03 -2.51", "Cd 0.00 3.08 0.00", "Te -2.65 1.87 0.00", "Te -1.32 -1.88 2.29", "Te 1.33 1.87 2.29", "Te -1.32 -1.88 -2.30", "Te 1.33 1.87 -2.30", "Te 2.65 -1.87 0.00"]}}, "notes_on_the_results": {"doubts": ["Atoms over two bonds from the defect moved by up to 1.0 Å, so the core has shifted or been rebuilt, and the value holds for one defect in each 19 Å of line."]}, "run_times": ["r²SCAN relaxation of the host alone in the dipole's cell, with a search for lower electronic states, in our DFT code (624 atoms): 90 s on one H100.", "a search of a defect's sites and shapes, with the learned potential PET-MAD, 2 runs (576 to 624 atoms): 139 to 651 s each on 16 vCPUs (AMD EPYC, Intel Xeon).", "r²SCAN relaxation of the defect in the dipole's cell, with a search for lower electronic states, in our DFT code, 52 runs (625 atoms): 97 to 576 s each on one H100.", "relaxations with a learned potential, and not DFT, 16 runs (577 to 625 atoms): 4 to 32 s each on one shared H100.", "r²SCAN relaxation of the host after the guest has left, in the dipole's cell, with a search for lower electronic states, in our DFT code, 11 runs (624 atoms): 108 to 195 s each on one H100.", "HSE06 single point of the defect in the dipole's cell, with a search for lower electronic states, in our DFT code, 4 runs (625 atoms): 200 to 222 s each on one H100.", "HSE06 single point of the host alone in the dipole's cell, with a search for lower electronic states, in our DFT code (624 atoms): 216 s on one H100.", "r²SCAN relaxation of carriers that the clean core traps, in the dipole's cell, with a search for lower electronic states, in our DFT code, 7 runs (624 atoms): 167 to 563 s each on one H100.", "HSE06 single point of carriers that the clean core traps, in the dipole's cell, with a search for lower electronic states, in our DFT code, 2 runs (624 atoms): 215 to 216 s each on one H100.", "dielectric-dependent r²SCAN hybrid single point of the defect in the dipole's cell, with a search for lower electronic states, in our DFT code (625 atoms): 326 s on one H100.", "dielectric-dependent r²SCAN hybrid single point of the host alone in the dipole's cell, with a search for lower electronic states, in our DFT code (624 atoms): 301 s on one H100.", "r²SCAN relaxation of the host alone in the perfect supercell, with a search for lower electronic states, in our DFT code (576 atoms): 61 s on one H100.", "r²SCAN relaxation of the defect in the perfect supercell, with a search for lower electronic states, in our DFT code, 8 runs (577 atoms): 67 to 84 s each on one H100.", "HSE06 single point of the defect in the perfect supercell, with a search for lower electronic states, in our DFT code (577 atoms): 163 s on one H100.", "HSE06 single point of the host alone in the perfect supercell, with a search for lower electronic states, in our DFT code (576 atoms): 135 s on one H200.", "dielectric-dependent r²SCAN hybrid single point of the defect in the perfect supercell, with a search for lower electronic states, in our DFT code (577 atoms): 231 s on one H100.", "dielectric-dependent r²SCAN hybrid single point of the host alone in the perfect supercell, with a search for lower electronic states, in our DFT code (576 atoms): 201 s on one H200."]}